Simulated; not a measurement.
{"formula": "Ti3Co4Sn", "space_group": "P4/mmm", "property": "magnetic ground state among collinear orders", "method": {"name": "r²SCAN", "program": "dft", "known_error": "On metals of V to Ni other than oxides and halides in our tests, it told rightly whether a magnet has a net moment or is an antiferromagnet in 82 of 96, made strong magnets' net moments 14% too large on average, and gave moments to 13 of 22 that have no magnetic order. Its competing phases and elements may have used any of our builds. Put on one zero, their energies agreed within 0.13 meV per atom in nine of ten, but about one magnetic run in fifty ended in another state."}, "notes": ["The moments are spins alone, and a site's is that within a sphere whose radius is about 0.4 of its atom's shortest bond.", "A label such as Ti1 counts that element's sites, in the structure's order.", "The values with spin–orbit coupling rest on a further run, with no atom moved and the spins started along c. All the others leave it out.", "The polarisation is averaged over about 0.1 eV.", "Moments that are too large can reverse the polarisation's sign, as they do in iron.", "r²SCAN puts the magnetic metals Cr, Fe and Co too low in energy beside many of their compounds, so one that has been made can seem unstable, most of all where that element is among its competing phases.", "In our tests r²SCAN made most magnetic metals' net moments too large, a few by over half. A weak moment can be several times too large, and even a large one may not be real."], "caution": "Some of these results are doubtful; see the notes after them.", "structure": {"cell": {"a": 4.252, "c": 6.058}, "sites": [["Ti", "1a", 0, 0, 0], ["Ti", "1b", 0, 0, 0.5], ["Ti", "1c", 0.5, 0.5, 0], ["Co", "4i", 0, 0.5, 0.2357], ["Sn", "1d", 0.5, 0.5, 0.5]], "relaxed_in": "r²SCAN", "starting_structure": "a calculated one from the Alexandria database"}, "values": {"magnetic_order": "ferromagnetic", "kind_of_order_is_decided_in_this_method": true, "net_moment_μB_per_formula_unit": 3.97, "magnetisation_T": 0.42, "site_moments_μB": {"Ti1": -0.35, "Ti2": -0.16, "Ti3": -0.19, "Co": 1.34}, "spin_polarisation_at_fermi_level_percent": 92, "with_spin_orbit": {"sizes_of_spin_moments_μB": {"Ti": {"from": 0.14, "to": 0.35}, "Co": 1.34}, "net_spin_moment_μB_per_formula_unit": 3.96}, "without_it_on_the_same_k_points": {"sizes_of_spin_moments_μB": {"Ti": {"from": 0.15, "to": 0.35}, "Co": 1.34}, "net_spin_moment_μB_per_formula_unit": 3.97}, "list_of_orders": [{"order": "parallel spins", "energy_meV_per_magnetic_atom": 0}, {"order": "spins opposed in all of the Co–Co pairs at 2.86 Å, none at 3.01 Å and none at 3.20 Å", "energy_meV_per_magnetic_atom": 20}, {"order": "spins opposed in none of the Co–Co pairs at 2.86 Å, 1/4 at 3.01 Å and none at 3.20 Å", "energy_meV_per_magnetic_atom": 48}, {"order": "spins opposed in none of the Co–Co pairs at 2.86 Å, none at 3.01 Å and all at 3.20 Å", "energy_meV_per_magnetic_atom": 83}]}, "ground_state": {"method": "r²SCAN", "program": "dft", "energy_above_hull_meV_per_atom": 16}, "notes_on_the_results": {"notes": ["By their coarse meshes of k-points, the list's energies can be several meV off.", "The opposed moments on Ti are too small to count in the order's name, and over 0.5 μB they would make it ferrimagnetic.", "This is the lowest state found from 15 collinear starts. The list's distances and energies, per Co, are from rougher runs with fewer k-points, on the structure relaxed from parallel spins. With the two compared states relaxed and with the full k-points, the best other state lies 19.5 meV per Co higher. The best other state turns over less often than the simplest orders do, as with two layers up and two down, or unevenly, as with one spin in four. Against parallel spins, the lowest of the simplest lies at +86 meV per Co with the full k-points. The list leaves out further states, from +91 up."]}}